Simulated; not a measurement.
{"formula": "Cs2CeTm2S6", "space_group": "C2/m", "property": "electric field gradients and quadrupole couplings", "method": {"name": "r²SCAN+rVV10", "program": "our DFT code", "known_error": "In our tests on 74 crystals, 83 quadrupole couplings of various elements lay typically 10% from the measured ones, and within 25% four times in five, though small ones can be far off."}, "notes": ["The gradients are for atoms at rest. Vzz is the tensor's principal value of largest size. A coupling is the size of eQVzz/h, for the isotope's tabulated quadrupole moment Q (Stone, IAEA, INDC(NDS)-0833, 2021). A site's number counts its element's sites in the structure's order.", "Spin–orbit coupling is left out, which can move the gradients at and beside Ce. In our tests it moved some heavy elements' by next to nothing, and Bi's in Bi₂Se₃ by over half.", "Any hyperfine field from the 4f moments of Tm is left out.", "The remaining notes are on the crystal's structure and ground state.", "Tm is calculated as trivalent, with its 4f electrons held in the core, so their moment and levels are left out. Its PAW file is pslibrary's, regenerated with an added f projector that was set by agreement with VASP.", "r²SCAN leaves the 4f electron of trivalent Ce at the Fermi level, which can make an insulator a metal. A partly filled 4f shell has several states in r²SCAN, and a calculation can end in one that is up to 0.1 eV per atom above the lowest. Tm's empty 4f level may really lie below the conduction band, and narrow the gap.", "The gap in r²SCAN+rVV10 is typically 20 to 30% too narrow, by our tests."], "caution": "The crystal's structure or ground state is in some doubt; see the notes after the results.", "structure": {"cell": {"a": 6.882, "b": 11.949, "c": 8.479, "beta": 105.85}, "sites": [["Cs", "4g", 0, 0.1673, 0], ["Ce", "2c", 0, 0, 0.5], ["Tm", "4h", 0, 0.3335, 0.5], ["S", "4i", 0.2761, 0, 0.3223], ["S", "8j", 0.2271, 0.1681, 0.6774]], "relaxed_in": "r²SCAN+rVV10", "starting_structure": "a calculated one from the Alexandria database"}, "values": {"sites": {"Cs": {"Vzz_1e21_V_per_m2": -13.8, "asymmetry": 0.01, "isotope": "133Cs", "quadrupole_coupling_size_MHz": 1.15, "highest_NQR_line_MHz": 0.246}, "Ce": {"Vzz_1e21_V_per_m2": 7.87, "asymmetry": 0.0}, "Tm": {"Vzz_1e21_V_per_m2": null}, "S1": {"Vzz_1e21_V_per_m2": -0.51, "asymmetry": 0.12, "Vzz_axis": "at 56° to its shortest bond (to Tm)", "isotope": "33S", "quadrupole_coupling_size_MHz": 0.862, "highest_NQR_line_MHz": 0.432}, "S2": {"Vzz_1e21_V_per_m2": -0.46, "asymmetry": 0.31, "Vzz_axis": "at 50° to its shortest bond (to Tm)", "isotope": "33S", "quadrupole_coupling_size_MHz": 0.778, "highest_NQR_line_MHz": 0.395}}}, "ground_state": {"method": "r²SCAN+rVV10", "program": "our DFT code", "energy_above_hull_meV_per_atom": 14, "magnetic_order_without_the_4f_moments_of_Tm": "none"}, "notes_on_the_results": {"notes": ["In 10²¹ V/m², Vzz comes out as +4.96 (asymmetry 0.09) at Tm. That isn't given as a value, since the 4f electrons are frozen as a round shell, which leaves out their own gradient.", "By Löwdin's projections, S1's p orbital along the axis of Vzz holds 1.57 electrons, and the two across it 1.57 each on average; S2's p orbital along the axis of Vzz holds 1.58 electrons, and the two across it 1.56 each on average. These counts move charge from anions to cations, so they compare only between sites with like neighbours, and to about 0.03 electron. In our tests an imbalance of under 0.2 electron followed the gradient poorly.", "The remaining notes are on the crystal's structure and ground state.", "Its Ce comes out tetravalent, with no moment, which is doubtful in a compound without N, O, F or Cl: in our tests Ce was trivalent in all 30 such compounds that had a gap and a measured structure, though most of their formulas ask for that. So the real crystal, if it exists, may have moments on Ce, and then a narrower gap or none, whatever the method's usual error."]}, "run_times": {"this_property": ["Our DFT code, r²SCAN+rVV10 single point with electric field gradients (11 atoms, 120 k-points): 10 s on 16 vCPUs (AMD EPYC).", "Our DFT code, r²SCAN+rVV10 single point (11 atoms, 120 k-points): 25 s on 16 vCPUs (Intel Xeon).", "Together these used 9.3 vCPU-minutes."]}}